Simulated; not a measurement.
{"formula": "K2YbI4", "space_group": "I4/mmm", "property": "effective masses", "method": {"name": "r²SCAN+rVV10 without spin–orbit coupling or phonons, as the bare bands' conductivity masses, averaged over each edge's carriers at 300 K", "program": "The DFT code and BoltzTraP2 26.3.1"}, "notes": ["A carrier's mass is the harmonic mean over directions.", "The distance to the next band is the least at one k-point, among the states within 0.1 eV of the edge.", "A density-of-states mass gives the effective density of states at 300 K, and can lie under the conductivity mass where a band isn't parabolic.", "Spin–orbit coupling on its heavy atoms can change the masses markedly.", "Values are capped at 50 mₑ. A heavier mass is only rough, and the interpolation's noise can make it far too light.", "The remaining notes are on the crystal's structure and ground state.", "r²SCAN binds trivalent Yb too weakly, by about 0.6 eV for each Yb atom beyond its usual error, and divalent YbCl₂ by 0.4, in our tests against measurement.", "r²SCAN puts ytterbium's filled 4f states too high, so the real gap may be much wider than r²SCAN's.", "With spin–orbit coupling a gap in r²SCAN+rVV10 is usually too narrow, so it needn't be nearer the real one than the gap without."], "caution": "Some of these results are doubtful; see the notes after them.", "structure": {"cell": {"a": 6.007, "c": 17.688}, "sites": [["K", "4e", 0, 0, 0.3651], ["Yb", "2a", 0, 0, 0], ["I", "4c", 0, 0.5, 0], ["I", "4e", 0, 0, 0.1733]], "relaxed_in": "r²SCAN+rVV10", "starting_structure": "a calculated one from the Alexandria database"}, "values": {"electron_mass_mₑ": 0.48, "electron_masses_by_direction_mₑ": {"in the ab plane": 0.33, "along c": 6.6}, "electron_density_of_states_mass_mₑ": 1.2, "effective_density_of_conduction_states_at_300_K_per_cm3": 3.4e+19, "conduction_bottom_at": "Γ", "distance_to_the_next_conduction_band_eV": 0.02, "hole_mass_mₑ": "over 50", "hole_masses_by_direction_mₑ": {"in the ab plane": "over 50", "along c": "over 50"}, "hole_density_of_states_mass_mₑ": 34, "effective_density_of_valence_states_at_300_K_per_cm3": 4.9e+21, "valence_top_at": "Γ", "distance_to_the_next_valence_band_eV": 0.0}, "ground_state": {"method": "r²SCAN+rVV10", "program": "dft", "energy_above_hull_meV_per_atom": 92, "magnetic_order": "none"}, "notes_on_the_results": {"notes": ["Holes, whose edge lies at Γ: 62 mₑ in the ab plane and 1700 along c, with a harmonic mean of 91. Their density-of-states mass, with all bands and valleys, is 33.9 mₑ. At the edge's own wavevector, the next band lies 0.03 eV lower. Among the states within 0.1 eV of the edge, that vertical distance falls to zero.", "The gap of these bands, 0.97 eV, is well under HSE06's, 3.06, so their edges may be other states than the real ones, or have other shapes.", "r²SCAN+rVV10 puts ytterbium's filled 4f states too high, so the holes here may be theirs where a real crystal's aren't."], "on_the_method": {"known_error": "We have no test on bands as narrow as its holes', whose masses depend strongly on the functional, and whose real carriers often hop as small polarons."}}, "run_times": {"this_property": ["r²SCAN+rVV10 single point with band energies (7 atoms, 75 k-points, bands at 27 k-points): 25 s on 4 vCPUs (Intel Xeon).", "r²SCAN+rVV10 single point with band energies, 5 runs (7 atoms, 75 k-points): from 4 s (bands at 141 k-points) to 14 s (bands at 67 k-points) on 16 vCPUs, summing to 39 s.", "BoltzTraP2, band interpolation and Boltzmann transport (7 atoms, 9 bands, 321 irreducible k-points): 9 s on 4 vCPUs (AMD EPYC).", "Together these used 13 vCPU-minutes."]}}